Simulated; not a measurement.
{"formula": "Fe2TcCl8", "space_group": "C2/m", "property": "relaxed structure and formation energy", "method": {"name": "r²SCAN+U+rVV10 (U = 2.5 eV on Fe)", "program": "dft", "known_error": "On oxides and halides with a U in our tests, it missed measured formation enthalpies by 0.03 eV per atom and volumes by 2% on average. Its competing phases and elements may have used any of our builds. Put on one zero, their energies agreed within 0.13 meV per atom in nine of ten, but about one magnetic run in fifty ended in another state."}, "notes": ["A learned potential took the relaxation's first steps, and DFT finished it. No distortion of lower symmetry was looked for, except any that an order of spins or orbitals brings, so the crystal may be unstable against one.", "The hull is built from a list of measured and predicted phases of these elements, in the same method. Most of those were relaxed by a learned potential and then loosely by DFT, which in a few left the potential's cell as it was.", "The energies of the metals with a U, and of O₂, F₂ and Cl₂, each have a shift that is fitted to measured formation enthalpies.", "The density takes Tc's mass number as 98.", "A label such as Cl1 counts that element's sites, in the structure's order.", "The formation energy is relative to Fe's fitted energy, hcp Tc and Cl₂'s fitted energy.", "Our list of phases has no other structure of this formula, so none was compared.", "Technetium has no stable isotope, so this crystal is radioactive.", "Its gap is called direct or indirect in the zone of the magnetic cell, which is twice as large as the crystal's primitive cell and folds its bands.", "r²SCAN+U+rVV10 can choose the wrong magnetic order, or give one to a crystal that really has none."], "caution": "Some of these results are doubtful; see the notes after them.", "structure": {"cell": {"a": 13.226, "b": 6.961, "c": 5.985, "beta": 90.97}, "sites": [["Fe", "4i", 0.1651, 0, 0.4205], ["Tc", "2a", 0, 0, 0], ["Cl", "4i", 0.1564, 0, 0.8116], ["Cl", "4i", 0.3239, 0, 0.3254], ["Cl", "8j", 0.0644, 0.2413, 0.2423]], "relaxed_in": "r²SCAN+U+rVV10 (U = 2.5 eV on Fe)", "before_relaxation": {"source": "a calculated one from the Alexandria database", "space_group": "C2/m", "cell": {"a": 14.628, "b": 7.728, "c": 5.917, "beta": 91.81}, "sites": [["Fe", "4i", 0.1472, 0, 0.3896], ["Tc", "2a", 0, 0, 0], ["Cl", "4i", 0.1355, 0, 0.777], ["Cl", "4i", 0.2912, 0, 0.3273], ["Cl", "8j", 0.0677, 0.2265, 0.2322]]}}, "values": {"formation_energy_eV_per_atom": -0.994, "energy_above_hull_meV_per_atom": 101, "band_gap_eV": 1.17, "gap_is_direct": false, "least_direct_gap_eV": 1.21, "density_g_per_cm3": 2.97, "volume_Å3_per_atom": 25.05, "magnetic_order": "antiferromagnetic", "kind_of_order_is_decided_in_this_method": true, "net_moment_μB_per_formula_unit": 0.0, "dimensions_of_bonding": 1, "is_polar": false, "nearest_neighbours_Å": {"Fe–Cl": 2.18, "Tc–Cl": 2.37}, "neighbours": {"Fe": "4 Cl (1 at 2.18, 1 at 2.35 and 2 at 2.38 Å) [FeCl₄ tetrahedron, angles 90 to 115°]", "Tc": "6 Cl at 2.37 Å [TcCl₆ octahedron]", "Cl1": "1 Fe at 2.35 Å and 1 Tc at 2.37 Å (Fe–Cl–Tc 122°)", "Cl2": "1 Fe at 2.18 Å", "Cl3": "1 Tc at 2.37 Å and 1 Fe at 2.38 Å (Tc–Cl–Fe 88°)"}, "shortest_distances_of_other_pairs_Å": {"Fe–Tc": 3.3}, "lowest_mixture_of_other_formulas": [{"formula": "FeCl2", "space_group": "C2/m", "share_of_atoms": 0.545, "formation_energy_eV_per_atom": -1.217, "structure_is_from": "the Materials Project"}, {"formula": "TcCl4", "space_group": "Pbca", "share_of_atoms": 0.455, "formation_energy_eV_per_atom": -0.95, "structure_is_from": "the Materials Project"}], "energy_above_that_mixture_meV_per_atom": 101}, "notes_on_the_results": {"notes": ["The crystal's relaxation moved far from the starting structure.", "Through its 4 Cl, Fe shares an edge with 1 Tc, and a corner with 1 Tc. Through its 6 Cl, Tc shares edges with 2 Fe, and corners with 2 Fe.", "The strongest bonds, judged by their lengths, form chains, and the shortest contact between those is Cl–Cl at 3.46 Å.", "Occupations of the d shells' natural orbitals, out of 1 for each spin, with U = 2.5 eV on Fe: Fe, majority 1.00 × 3, 0.99 × 2 and minority 0.93, 0.12, 0.10, 0.09, 0.04.", "The electrons with a U may settle in several states, and this is the lowest that a search found in this cell.", "The crystal has moments on Tc, which has no U, and in our tests on such compounds the gap in r²SCAN+U+rVV10 was typically a third of HSE06's."]}, "run_times": {"relaxation_and_ground_state": ["The learned potential PET-OMat, first guess at the structure, which DFT may not use (11 atoms): 10 s on 4 vCPUs (AMD EPYC).", "r²SCAN+U+rVV10 single point, 10 runs (11 atoms): from 14 s (36 k-points, spin-polarised, light settings) to 52 s (30 k-points, spin-polarised) on 4 vCPUs (Intel Xeon), summing to 4.0 min.", "r²SCAN+U+rVV10 single point, 18 runs (spin-polarised, light settings): from 6 s (22 atoms, 24 k-points) to 33 s (11 atoms, 90 k-points) on 16 vCPUs, summing to 4.3 min.", "r²SCAN+U+rVV10 search for the lowest filling of the orbitals, 2 runs (spin-polarised, light settings): 2.0 min (22 atoms, 12 k-points) and 6.1 min (11 atoms, 9 k-points) on 4 vCPUs (Intel Xeon).", "r²SCAN+U+rVV10 relaxation, 7 runs (spin-polarised): from 7 s (11 atoms, 80 k-points, 2 steps) to 39 s (22 atoms, 81 k-points, 2 steps) on 16 vCPUs, summing to 2.8 min.", "r²SCAN+U+rVV10 single point with band energies, 2 runs (22 atoms, 81 k-points, spin-polarised): 21 s (bands at 47 k-points) and 32 s (bands at 37 k-points) on 16 vCPUs.", "Together these used 3.0 vCPU-hours."]}}